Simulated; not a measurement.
{"formula": "MgNiGa4", "space_group": "Cmcm", "property": "optical response and colour of a metal", "method": {"name": "r²SCAN", "program": "dft", "known_error": "In our tests on 21 metals, its reflectance near 633 nm missed the measured one by 4 percentage points in the median, but by 19 to 28 in copper, TiN and AuAl₂, and in an earlier test by 38 in VN."}, "notes": ["The spectrum is that of independent particles, without local fields or spin–orbit coupling. The free electrons' damping isn't calculated, but taken as 0.1 eV. The transitions between bands are smeared by 0.1 eV, and their lifetimes, which would smooth peaks and dips, are left out.", "A reflectance is a flat surface's at normal incidence, and the colour is that of its mirror reflection in daylight. They and ε are means over polarisations. The film is free-standing and has that mean ε, and the sunlight is AM1.5G. The sphere is far smaller than the wavelength, and a value for a range is a mean over photon energy.", "The lowest plasmon is taken as the first energy at which ε₁ rises through zero with an ε₂ under 2, or under 5 if that zero is sharp. The strongest peak of energy loss can lie far higher. Over 8 eV ε₁ often grazes zero, so the plasmon can be many eV wide, and another zero could have counted. Its energy hasn't been tested against measurement."], "structure": {"cell": {"a": 3.861, "b": 14.187, "c": 7.03}, "sites": [["Mg", "4c", 0, 0.3698, 0.25], ["Ni", "4c", 0, 0.7332, 0.25], ["Ga", "4a", 0, 0, 0], ["Ga", "4c", 0, 0.5655, 0.25], ["Ga", "8f", 0, 0.1844, 0.053]], "relaxed_in": "r²SCAN", "starting_structure": "a calculated one from the Alexandria database"}, "values": {"unscreened_plasma_energy_of_free_electrons_eV": 6.05, "least_unscreened_plasma_energy_over_polarisations_eV": 4.88, "polarisation_of_plasmon_and_onset": "along a", "lowest_plasmon_eV": 14.49, "interband_onset_eV": null, "reflectance_percent": {"450 nm": 68, "550 nm": 71, "633 nm": 70, "650 nm": 70}, "permittivity_at_633_nm": {"ε1": -12, "ε2": 37}, "interband_ε2": {"0.5 eV": 85, "0.75 eV": 66, "1 eV": 55, "1.25 eV": 43, "1.5 eV": 37, "2 eV": 35, "3 eV": 17, "5 eV": 5.9}, "plasmonic_quality_−ε1/ε2_at_633_nm": 0.32, "colour_CIELAB": {"L*": 87, "a*": -1, "b*": 2, "C*": 2}, "sunlight_absorbed_by_an_opaque_piece_percent": 28, "daylight_through_a_10_nm_film_percent": 12, "width_of_hyperbolic_range_eV": 0.0, "absorption_of_a_small_sphere_in_water_um2_per_um3": {"400 to 700 nm": 9.5, "700 to 1350 nm": 3.1}, "mean_interband_ε2_from_800_to_2500_nm": 55}, "ground_state": {"method": "r²SCAN", "program": "dft", "energy_above_hull_meV_per_atom": 41, "magnetic_order": "none"}, "notes_on_the_results": {"notes": ["The free electrons' plasma energy is 6.05 eV (7.0 along a, 4.9 along b and 6.1 along c). The plasmon is given for light polarised along a, where the crystal conducts best. With the transitions between bands, the lowest plasmon lies at 14.49 eV, where that polarisation's ε₁ rises through zero and ε₂, with the free electrons' part, is 0.29.", "For light polarised along a, the ε₂ of the transitions between bands is already over 1 at 0.3 eV, the lowest energy that is looked at, so no onset is given. A clear window, in which it stays under 1 just above the plasmon, is looked for only where the plasmon lies under 5 eV.", "At 633 nm, by axis, ε is −15 + 25i along a, 2.4 + 49i along b and −22 + 35i along c. Depending on the polarisation, it reflects 70% along a, 66% along b and 75% along c, a contrast of 8 points by the unrounded values.", "The absorption of a small sphere of it in water has no strong, clear peak between 0.5 and 5 eV, but rises to 65 μm² per μm³ by 5 eV. The sphere's plasmon needs ε₁ near −3.5 and a small ε₂.", "From 1.47 eV to 1.98 eV, ε₁ is negative for one polarisation and positive for another. But to count as hyperbolic it has to be larger in size than ε₂ in both, and no such range is 0.05 eV wide. Within that stretch it comes nearest at 1.76 eV, where ε is −16 + 27i along a, 11 + 38i along b and −21 + 41i along c."]}, "run_times": {"this_property": ["r²SCAN single point with independent-particle optics (12 atoms, 288 k-points, 144-point k-mesh for the optics, 150 bands, k·p interpolation between the k-points): 2.6 min on 4 vCPUs (AMD EPYC)."]}}